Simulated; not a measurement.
{"formula": "VMn2As", "space_group": "Fm-3m", "property": "relaxed structure and formation energy", "method": {"name": "r²SCAN", "program": "dft", "known_error": "On magnetic metals in our tests, it missed measured formation enthalpies by 0.08 eV per atom and volumes by 2% on average. Its competing phases and elements may have used any of our builds. Put on one zero, their energies agreed within 0.13 meV per atom in nine of ten, but about one magnetic run in fifty ended in another state."}, "notes": ["A learned potential took the relaxation's first steps, and DFT finished it. No distortion of lower symmetry was looked for, except any that an order of spins or orbitals brings, so the crystal may be unstable against one.", "The hull is built from a list of measured and predicted phases of these elements, in the same method. Most of those were relaxed by a learned potential and then loosely by DFT, which in a few left the potential's cell as it was.", "In our tests the cohesive energies of 22 transition metals missed by 0.4 eV per atom on average, and a compound carries its elements' errors in proportion.", "The states at the Fermi level are averaged over about 0.1 eV.", "The formation energy is relative to bcc V, antiferromagnetic δ-Mn (lower in r²SCAN than its usual form) and black As (not its usual form).", "Our list of phases has no other structure of this formula, so none was compared.", "r²SCAN can give a metal moments that are too large, or that the real one lacks, and can choose the wrong order.", "r²SCAN's large moments on Mn made several metals' volumes over 5% too large in our tests."], "structure": {"cell": {"a": 6.112}, "sites": [["V", "4a", 0, 0, 0], ["Mn", "8c", 0.25, 0.25, 0.25], ["As", "4b", 0.5, 0.5, 0.5]], "relaxed_in": "r²SCAN", "before_relaxation": {"source": "a calculated one from the Alexandria database", "space_group": "Fm-3m", "cell": {"a": 5.731}, "sites": [["V", "4a", 0, 0, 0], ["Mn", "8c", 0.25, 0.25, 0.25], ["As", "4b", 0.5, 0.5, 0.5]]}}, "values": {"formation_energy_eV_per_atom": -0.106, "energy_above_hull_meV_per_atom": 273, "cohesive_energy_eV_per_atom": 3.61, "band_gap_eV": 0.0, "states_at_fermi_level_per_eV_per_atom": 0.89, "unenhanced_sommerfeld_coefficient_mJ_per_K2_per_mol_of_atoms": 2.1, "density_g_per_cm3": 6.86, "volume_Å3_per_atom": 14.27, "magnetic_order": "ferrimagnetic", "kind_of_order_is_decided_in_this_method": true, "net_moment_μB_per_formula_unit": 4.26, "dimensions_of_bonding": 3, "is_polar": false, "nearest_neighbours_Å": {"Mn–As": 2.65, "V–Mn": 2.65}, "neighbours": {"V": "8 Mn at 2.65 Å and 6 As at 3.06 Å", "Mn": "4 As at 2.65 Å, 4 V at 2.65 Å and 6 Mn at 3.06 Å [MnAs₄ tetrahedron]", "As": "8 Mn at 2.65 Å and 6 V at 3.06 Å"}, "lowest_mixture_of_other_formulas": [{"formula": "VMnAs", "space_group": "P4/nmm", "share_of_atoms": 0.5, "formation_energy_eV_per_atom": -0.496, "structure_is_from": "the Materials Project"}, {"formula": "Mn2As", "space_group": "P4/nmm", "share_of_atoms": 0.25, "formation_energy_eV_per_atom": -0.364, "structure_is_from": "the Materials Project"}, {"formula": "VMn2", "space_group": "I4/mmm", "share_of_atoms": 0.25, "formation_energy_eV_per_atom": -0.161, "structure_is_by_analogy": true}], "energy_above_that_mixture_meV_per_atom": 273}, "notes_on_the_results": {"notes": ["Through its 6 As, V shares faces with 8 Mn, edges with 12 V, and corners with 6 V (V–As–V 180°) and 24 Mn. Through its 4 As, Mn shares faces with 4 V, edges with 6 Mn, and corners with 12 V and 16 Mn (Mn–As–Mn 109 to 180°)."]}, "run_times": {"relaxation_and_ground_state": ["The learned potential PET-OMat, first guess at the structure, which DFT may not use (4 atoms): 8 s on 4 vCPUs (AMD EPYC).", "r²SCAN single point (4 atoms, 6×6×6 k-mesh, spin-polarised): 9 s on 4 vCPUs (Intel Xeon).", "r²SCAN relaxation, 2 runs (4 atoms, 9×9×9 k-mesh, spin-polarised): 10 s (2 steps) and 16 s (7 steps) on 4 vCPUs (Intel Xeon).", "r²SCAN relaxation, 2 runs (spin-polarised): 14 s (4 atoms, 16×16×16 k-mesh, 5 steps) and 15 s (8 atoms, 392 k-points, 8 steps) on 16 vCPUs (Intel Xeon).", "r²SCAN single point, 9 runs (spin-polarised): from 6 s (4 atoms, 9×9×9 k-mesh, light settings) to 33 s (8 atoms, 864 k-points) on 4 vCPUs (Intel Xeon), summing to 2.4 min.", "r²SCAN single point with band energies (4 atoms, 16×16×16 k-mesh, bands at 132 k-points, spin-polarised): 19 s on 4 vCPUs (Intel Xeon).", "Together these used 22 vCPU-minutes."]}}